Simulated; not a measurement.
{"material": "amorphous Ti₀.₈Ca₀.₂O₁.₈ on Si", "family": "amorphous insulators on silicon, germanium and other cubic channels", "design": {"channel": "Si", "host": "Ti", "guest": "Ca", "share": 0.2, "nitrogen": 0}, "what": "one cell of amorphous Ti₀.₈Ca₀.₂O₁.₈", "formula": "Ca8Ti32O72", "method": "Quenched from the melt with the learned potential PET-MAD, which also gave the vibrations, and relaxed with its cell in r²SCAN (our DFT code). The gap with vibrations is from one snapshot, so its difference from the gap at rest is noisy. A gap is at Γ. It passes over one filled level for every 20 anions, and up to as many empty ones that are spread over fewer than ten atoms. The number of empty levels that are passed over is 0 in r²SCAN, 0 in HSE06, and in dielectric-dependent PBE0 0 at rest and 3 in the snapshot. So those four gaps may not all end on the same level. With no empty level passed over in each, and the same filled ones, the gaps would be 3.31, 4.51, 5.21 and 4.51 eV. Our DFT code is version 0.2.0, and VASP is version 6.6.1, in our patched build r10. PET-MAD gives forces in two ways, as the gradient of its energy and by a quicker direct prediction, which needn't agree with it. This cell was quenched with the gradient, and the glasses in the method's own check against measurements with the direct forces. The optical permittivity is from r²SCAN in VASP.", "check_against_measurements": {"summary": "This method failed its check, against internal photoemission from one group on 12 channels and photoemission from seven groups on silicon. Between channels, a change in the insulator's conduction edge over the channel's valence edge was 0.68 eV off (root mean square), where 0.5 was allowed and predicting no change gives 0.70. A change of insulator was 0.69 eV off for electrons, against 0.64, and 0.87 for holes, against 0.92. Without silica, both were about twice as far off as predicting no change. Against internal photoemission, the conduction edges of insulators other than silica lay 0.5 eV too low on silicon, on average, and 0.5 eV too high on germanium. Barriers for holes were 0.7 eV too high on average, and Al₂O₃'s and HfO₂'s on silicon 0.9 to 2.3 eV too high. Nine of the alloy channels weren't compared, SiGe among them. The channel's gap, which the barrier for electrons subtracts, is unchecked, as are the density, the permittivity and the bonds.", "properties": {}}, "caveats": ["By our own rule, a cell is partly crystallised if its cations' strongest Bragg peak is over half a perfect crystal's. Glassy ones have 0.15 to 0.4 of it, and some lie between.", "The hybrid's gaps of these glasses can miss those of real films by about 2 eV either way. Silica's is 9.9 eV against a measured 8.9 (Afanas'ev and Stesmans, 2000)."], "quench_ps": 14.1, "partly_crystallised": false, "density_g_cm3": 3.252, "optical_permittivity_zz": 4.118, "gap_ev": {"r2scan": 3.312, "hse06": 4.509, "dielectric_dependent_pbe0": 5.208, "dielectric_dependent_pbe0_with_vibrations": 4.922}, "cations": {"Ca": {"anions_around": 6.375, "median_bond_angstrom": 2.382}, "Ti": {"anions_around": 5.281, "median_bond_angstrom": 1.918}}, "largest_force_left_ev_angstrom": 0.039, "structure_from_learned_potential": {"lattice_angstrom": [[11.496, 0.0, 0.0], [0.0, 11.496, 0.0], [0.0, 0.0, 11.496]], "sites_fractional": [["O", 0.7989, 0.6798, 0.036], ["O", 0.3815, 0.495, 0.3059], ["O", 0.6358, 0.3823, 0.2489], ["Ti", 0.2418, 0.5546, 0.8958], ["Ti", 0.4397, 0.7839, 0.9144], ["O", 0.254, 0.7137, 0.1912], ["O", 0.846, 0.1024, 0.6419], ["Ti", 0.7024, 0.1673, 0.6228], ["Ti", 0.2829, 0.1045, 0.1583], ["O", 0.2026, 0.9416, 0.1469], ["Ca", 0.0258, 0.0744, 0.9769], ["O", 0.2505, 0.256, 0.8098], ["O", 0.323, 0.2641, 0.1769], ["Ti", 0.6813, 0.7807, 0.0379], ["Ti", 0.5573, 0.571, 0.5485], ["Ti", 0.459, 0.9779, 0.699], ["Ti", 0.1339, 0.6393, 0.2446], ["O", 0.9115, 0.5587, 0.624], ["Ti", 0.341, 0.1718, 0.9142], ["O", 0.6001, 0.9126, 0.4452], ["O", 0.6618, 0.2515, 0.7508], ["O", 0.3325, 0.5841, 0.7665], ["Ti", 0.2849, 0.5961, 0.6211], ["Ti", 0.2416, 0.9805, 0.5455], ["O", 0.812, 1.0, 0.3224], ["O", 0.92, 0.4829, 0.1093], ["O", 0.2306, 0.0735, 0.3255], ["Ca", 0.8693, 0.3014, 0.0958], ["O", 0.2783, 0.4471, 0.5697], ["O", 0.5964, 0.6923, 0.9202], ["O", 0.1253, 0.4749, 0.798], ["O", 0.6674, 0.8518, 0.1906], ["O", 0.4121, 0.0663, 0.0767], ["O", 0.3993, 0.0547, 0.5409], ["O", 0.6447, 0.0628, 0.1507], ["Ti", 0.0975, 0.3176, 0.8243], ["Ti", 0.5418, 0.5081, 0.27], ["O", 0.4113, 0.6545, 0.548], ["O", 0.5624, 0.5017, 0.678], ["O", 0.3883, 0.627, 0.9731], ["O", 0.4652, 0.2647, 0.944], ["Ti", 0.007, 0.1142, 0.6428], ["O", 0.58, 0.4509, 0.4392], ["O", 0.0229, 0.2709, 0.6897], ["O", 0.174, 0.1308, 0.5596], ["O", 0.0672, 0.778, 0.3232], ["Ti", 0.7867, 0.9843, 0.1425], ["Ti", 0.6229, 0.7982, 0.3397], ["O", 0.4701, 0.0815, 0.2886], ["O", 0.2464, 0.4403, 0.0098], ["Ti", 0.1653, 0.7994, 0.0367], ["O", 0.7794, 0.7488, 0.3704], ["O", 0.1905, 0.6189, 0.4235], ["O", 0.8967, 0.8546, 0.18], ["O", 0.2856, 0.2886, 0.412], ["Ca", 0.9419, 0.3776, 0.5451], ["Ti", 0.518, 0.9607, 0.1654], ["O", 0.4699, 0.8528, 0.2708], ["Ca", 0.1217, 0.861, 0.7756], ["O", 0.2138, 0.137, 0.0169], ["O", 0.2938, 0.9174, 0.674], ["Ti", 0.9039, 0.8583, 0.3283], ["O", 0.7616, 0.3076, 0.5427], ["O", 0.1361, 0.6669, 0.9128], ["O", 0.0907, 0.9112, 0.5731], ["O", 0.9492, 0.7466, 0.4963], ["O", 0.758, 0.9114, 0.9985], ["O", 0.0625, 0.8828, 0.9705], ["O", 0.6127, 0.1771, 0.4702], ["O", 0.0524, 0.6802, 0.1128], ["Ti", 0.6148, 0.3061, 0.8922], ["Ti", 0.2336, 0.4404, 0.4078], ["Ti", 0.8271, 0.6343, 0.4973], ["Ti", 0.3077, 0.4183, 0.1545], ["O", 0.982, 0.1734, 0.4639], ["O", 0.2891, 0.8337, 0.9344], ["Ca", 0.3669, 0.71, 0.3582], ["Ti", 0.1028, 0.7635, 0.5004], ["O", 0.4666, 0.4433, 0.1137], ["Ca", 0.7131, 0.5894, 0.7839], ["O", 0.0518, 0.0518, 0.7739], ["Ti", 0.9992, 0.6121, 0.753], ["O", 0.0222, 0.9865, 0.3397], ["O", 0.9559, 0.7517, 0.7658], ["O", 0.4033, 0.0782, 0.8064], ["Ca", 0.542, 0.2348, 0.1478], ["Ti", 0.1605, 0.9274, 0.2986], ["O", 0.8188, 0.2607, 0.308], ["Ti", 0.7203, 0.3626, 0.4001], ["O", 0.0923, 0.3746, 0.4262], ["O", 0.2469, 0.8602, 0.4285], ["O", 0.6965, 0.6568, 0.5805], ["O", 0.622, 0.4652, 0.916], ["O", 0.0106, 0.2724, 0.9398], ["O", 0.8943, 0.1012, 0.132], ["O", 0.0577, 0.2049, 0.2595], ["Ti", 0.5249, 0.0549, 0.4338], ["O", 0.4869, 0.8418, 0.7743], ["O", 0.6982, 0.2574, 0.0068], ["O", 0.559, 0.6545, 0.3679], ["Ti", 0.1344, 0.2111, 0.3972], ["Ti", 0.9163, 0.1347, 0.3147], ["Ca", 0.3283, 0.2537, 0.6078], ["O", 0.9046, 0.5461, 0.8671], ["O", 0.8187, 0.4949, 0.4157], ["O", 0.5901, 0.62, 0.1453], ["Ti", 0.9337, 0.5994, 0.0219], ["O", 0.1772, 0.478, 0.2393], ["O", 0.5141, 0.8644, 0.0285], ["O", 0.5968, 0.042, 0.6576], ["O", 0.1448, 0.6829, 0.6411], ["Ti", 0.5317, 0.5596, 0.0121]]}, "structure_after_r2scan": {"lattice_angstrom": [[11.669, 0.01, 0.13], [0.01, 11.376, 0.141], [0.13, 0.141, 11.557]], "sites_fractional": [["O", 0.7968, 0.6751, 0.0663], ["O", 0.3833, 0.4917, 0.3025], ["O", 0.6373, 0.3742, 0.2525], ["Ti", 0.2498, 0.5593, 0.8932], ["Ti", 0.4477, 0.8001, 0.928], ["O", 0.2508, 0.7314, 0.1901], ["O", 0.848, 0.1039, 0.6458], ["Ti", 0.7097, 0.1742, 0.6292], ["Ti", 0.2682, 0.1045, 0.1547], ["O", 0.176, 0.9548, 0.1406], ["Ca", 0.0284, 0.0783, 0.9762], ["O", 0.2405, 0.2847, 0.7978], ["O", 0.3164, 0.2624, 0.1727], ["Ti", 0.6844, 0.7811, 0.0484], ["Ti", 0.5549, 0.5591, 0.5481], ["Ti", 0.4507, 0.9886, 0.6932], ["Ti", 0.1357, 0.6428, 0.2366], ["O", 0.8953, 0.5541, 0.6325], ["Ti", 0.3269, 0.194, 0.8932], ["O", 0.6044, 0.9018, 0.4582], ["O", 0.6638, 0.2415, 0.7638], ["O", 0.3348, 0.5515, 0.7611], ["Ti", 0.2825, 0.5816, 0.6203], ["Ti", 0.2446, 0.9714, 0.5345], ["O", 0.8148, 0.0014, 0.3241], ["O", 0.9248, 0.4775, 0.115], ["O", 0.2346, 0.0655, 0.3203], ["Ca", 0.851, 0.3041, 0.1031], ["O", 0.2659, 0.4371, 0.5635], ["O", 0.6066, 0.6989, 0.9266], ["O", 0.1101, 0.4919, 0.8136], ["O", 0.6726, 0.853, 0.2023], ["O", 0.4048, 0.0534, 0.1152], ["O", 0.3997, 0.0537, 0.5314], ["O", 0.6481, 0.0642, 0.1432], ["Ti", 0.0848, 0.3307, 0.8178], ["Ti", 0.5436, 0.5015, 0.2697], ["O", 0.4086, 0.6406, 0.5456], ["O", 0.5613, 0.4881, 0.6781], ["O", 0.3954, 0.6357, 0.9649], ["O", 0.458, 0.2597, 0.9436], ["Ti", 0.0072, 0.1249, 0.6408], ["O", 0.5694, 0.434, 0.4425], ["O", 0.0201, 0.2835, 0.6809], ["O", 0.1724, 0.1225, 0.5519], ["O", 0.0635, 0.7722, 0.3189], ["Ti", 0.7877, 0.9869, 0.1465], ["Ti", 0.6242, 0.791, 0.349], ["O", 0.507, 0.079, 0.3089], ["O", 0.2564, 0.4433, 0.0071], ["Ti", 0.1695, 0.8075, 0.0294], ["O", 0.781, 0.7485, 0.3738], ["O", 0.1893, 0.6141, 0.4148], ["O", 0.9017, 0.8572, 0.1827], ["O", 0.2833, 0.2843, 0.4056], ["Ca", 0.9381, 0.3826, 0.527], ["Ti", 0.5251, 0.9609, 0.1825], ["O", 0.4768, 0.8465, 0.2849], ["Ca", 0.1242, 0.8608, 0.7687], ["O", 0.2208, 0.1376, 0.9986], ["O", 0.3014, 0.9096, 0.6647], ["Ti", 0.9048, 0.8556, 0.3299], ["O", 0.7626, 0.3171, 0.5601], ["O", 0.1746, 0.6939, 0.9021], ["O", 0.0999, 0.8981, 0.571], ["O", 0.9506, 0.7355, 0.4961], ["O", 0.7657, 0.9091, 0.0062], ["O", 0.0685, 0.8886, 0.9587], ["O", 0.6365, 0.1882, 0.4661], ["O", 0.0612, 0.6762, 0.0989], ["Ti", 0.6066, 0.3065, 0.8951], ["Ti", 0.232, 0.4386, 0.4], ["Ti", 0.818, 0.6307, 0.4979], ["Ti", 0.3136, 0.4187, 0.1504], ["O", 0.9842, 0.1744, 0.463], ["O", 0.3067, 0.859, 0.9552], ["Ca", 0.3677, 0.7022, 0.3549], ["Ti", 0.1019, 0.7521, 0.4975], ["O", 0.472, 0.4386, 0.1124], ["Ca", 0.7089, 0.5869, 0.7755], ["O", 0.0569, 0.0587, 0.7676], ["Ti", 0.9882, 0.6084, 0.7501], ["O", 0.023, 0.9816, 0.3478], ["O", 0.9639, 0.7534, 0.7621], ["O", 0.3856, 0.1074, 0.7738], ["Ca", 0.5341, 0.231, 0.1518], ["Ti", 0.1555, 0.9206, 0.2938], ["O", 0.8236, 0.2612, 0.3185], ["Ti", 0.7026, 0.3373, 0.4114], ["O", 0.0923, 0.3715, 0.4126], ["O", 0.2455, 0.8515, 0.4206], ["O", 0.6847, 0.6547, 0.5792], ["O", 0.6151, 0.4685, 0.9107], ["O", 0.004, 0.2761, 0.9345], ["O", 0.894, 0.1063, 0.1339], ["O", 0.0636, 0.1955, 0.2555], ["Ti", 0.5458, 0.0522, 0.4537], ["O", 0.4898, 0.8669, 0.7883], ["O", 0.6852, 0.2643, 0.0129], ["O", 0.5622, 0.6428, 0.3695], ["Ti", 0.1364, 0.2073, 0.3929], ["Ti", 0.9198, 0.1334, 0.3159], ["Ca", 0.3208, 0.245, 0.603], ["O", 0.8945, 0.5582, 0.8764], ["O", 0.8055, 0.4968, 0.4226], ["O", 0.5836, 0.6199, 0.1477], ["Ti", 0.9276, 0.6002, 0.0302], ["O", 0.1848, 0.4835, 0.2318], ["O", 0.5253, 0.8681, 0.043], ["O", 0.5884, 0.0527, 0.6384], ["O", 0.1437, 0.6669, 0.6354], ["Ti", 0.5332, 0.5645, 0.0102]]}, "run_times": ["r²SCAN and HSE06 on the channel's crystal in our DFT code (8 atoms): 26 s on 16 vCPUs (Intel Xeon).", "melt and quench of the insulator on the channel with PET-MAD, 10 runs (216 atoms): 428 to 1,258 s each on 16 vCPUs (AMD EPYC, Intel Xeon).", "r²SCAN relaxation of the stack in our DFT code, 10 runs (216 atoms): 122 to 504 s each on 16 vCPUs (AMD EPYC, Intel Xeon).", "melt, quench and vibrations of the glass with PET-MAD, on its energy's gradient, 6 runs (112 atoms): 3,859 to 4,606 s each on 4 vCPUs (AMD EPYC).", "r²SCAN relaxation of the glass in our DFT code, 6 runs (112 atoms): 233 to 570 s each on 16 vCPUs (AMD EPYC, Intel Xeon).", "levels of the glass in our DFT code, once with HSE06 and twice with dielectric-dependent PBE0, 6 runs (112 atoms): 355 to 627 s each on 16 vCPUs (AMD EPYC, Intel Xeon)."]}